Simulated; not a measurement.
{"formula": "SrZnNiF6", "space_group": "P-31c", "property": "infrared spectrum", "method": {"name": "r²SCAN+U (U = 2.4 eV on Ni), from the harmonic vibrations at Γ and the Born charges, with those charges from Berry phases, and with the electronic permittivity in HSE06", "program": "dft", "known_error": "In our tests of r²SCAN on 200 measured infrared and Raman lines of 41 crystals, half of the frequencies were within 1.6% and nine in ten within 7%, soft ones worst, but no intensity was compared with a measurement; none of those tests was on a magnet."}, "notes": ["In our tests HSE06's electronic permittivity was 5% below the measured one in MnO, and 7 to 25% below PBEsol+U's in four oxides.", "By symmetry, the optical modes are 3A1g + 8Eg, seen in Raman spectra alone; 5A2u + 9Eu, seen in infrared spectra alone; and 4A1u + 5A2g, seen in neither.", "Only a few kinds of bond are examined in naming a mode's motion, so it may also stretch others.", "The lines are at their harmonic, transverse frequencies. Stability away from Γ wasn't calculated. Intensities are areas, averaged over directions and for a mole of the formula as it's written. A relative one has the largest as 100, and is null where symmetry forbids the line. Brackets give the direction of the field that is absorbed. Only the main shares of the kinetic energy are given.", "The remaining notes are on the crystal's structure and ground state.", "In our tests on five chlorides and bromides, the gap in r²SCAN with a U was up to 1.5 eV too narrow. We have tested no fluoride, whose gap may be several eV too narrow.", "r²SCAN+U can choose the wrong magnetic order, or give one to a crystal that really has none."], "caution": "The crystal's structure or ground state is in some doubt; see the notes after the results.", "values": {"infrared_active_lines": 14, "strongest_line_cm-1": 347, "its_intensity_km_per_mol": 952, "total_intensity_km_per_mol": 1847, "highest_polar_longitudinal_frequency_cm-1": 488, "lines": [{"frequency_cm-1": 78, "symmetry": "Eg", "relative_intensity": null, "raman_active": true, "kinetic_energy": "F 48%, Zn 28%, Ni 24%"}, {"frequency_cm-1": 95, "symmetry": "A2u (∥ c)", "relative_intensity": 8, "raman_active": false, "kinetic_energy": "F 64%, Sr 32%"}, {"frequency_cm-1": 95, "symmetry": "A2g", "relative_intensity": null, "raman_active": false, "kinetic_energy": "F 54%, Zn 27%, Ni 19%"}, {"frequency_cm-1": 105, "symmetry": "Eu (⊥ c)", "relative_intensity": 0, "raman_active": false, "kinetic_energy": "Sr 63%, F 37%"}, {"frequency_cm-1": 120, "symmetry": "Eu (⊥ c)", "relative_intensity": 2, "raman_active": false, "kinetic_energy": "F 62%, Sr 32%"}, {"frequency_cm-1": 134, "symmetry": "Eg", "relative_intensity": null, "raman_active": true, "kinetic_energy": "F 94%"}, {"frequency_cm-1": 136, "symmetry": "Eu (⊥ c)", "relative_intensity": 16, "raman_active": false, "kinetic_energy": "Sr 61%, F 30%"}, {"frequency_cm-1": 140, "symmetry": "A2g", "relative_intensity": null, "raman_active": false, "kinetic_energy": "Zn 48%, Ni 36%, F 16%"}, {"frequency_cm-1": 146, "symmetry": "A2u (∥ c)", "relative_intensity": 0, "raman_active": false, "kinetic_energy": "Zn 52%, Ni 30%"}, {"frequency_cm-1": 169, "symmetry": "A1u", "relative_intensity": null, "raman_active": false, "kinetic_energy": "Sr 89%"}, {"frequency_cm-1": 185, "symmetry": "Eu (⊥ c)", "relative_intensity": 8, "raman_active": false, "kinetic_energy": "F 66%, Zn 21%"}, {"frequency_cm-1": 192, "symmetry": "A1u", "relative_intensity": null, "raman_active": false, "kinetic_energy": "F 95%"}, {"frequency_cm-1": 194, "symmetry": "Eg", "relative_intensity": null, "raman_active": true, "kinetic_energy": "F 78%, Zn 20%"}, {"frequency_cm-1": 211, "symmetry": "A1g", "relative_intensity": null, "raman_active": true, "kinetic_energy": "F 100%"}, {"frequency_cm-1": 215, "symmetry": "A2g", "relative_intensity": null, "raman_active": false, "kinetic_energy": "F 74%, Ni 19%"}, {"frequency_cm-1": 235, "symmetry": "A2u (∥ c)", "relative_intensity": 2, "raman_active": false, "kinetic_energy": "F 38%, Sr 37%, Ni 17%"}, {"frequency_cm-1": 243, "symmetry": "Eg", "relative_intensity": null, "raman_active": true, "kinetic_energy": "Ni 41%, Zn 35%, F 25%"}, {"frequency_cm-1": 243, "symmetry": "Eu (⊥ c)", "relative_intensity": 2, "raman_active": false, "kinetic_energy": "Ni 37%, Zn 35%, F 23%"}, {"frequency_cm-1": 267, "symmetry": "Eu (⊥ c)", "relative_intensity": 3, "raman_active": false, "kinetic_energy": "F 95%", "motion": "stretches Zn–F"}, {"frequency_cm-1": 271, "symmetry": "Eg", "relative_intensity": null, "raman_active": true, "kinetic_energy": "F 100%", "motion": "stretches Zn–F"}, {"frequency_cm-1": 328, "symmetry": "Eu (⊥ c)", "relative_intensity": 0, "raman_active": false, "kinetic_energy": "F 96%", "motion": "stretches Ni–F"}, {"frequency_cm-1": 330, "symmetry": "Eg", "relative_intensity": null, "raman_active": true, "kinetic_energy": "F 97%", "motion": "stretches Ni–F"}, {"frequency_cm-1": 347, "symmetry": "Eu (⊥ c)", "relative_intensity": 100, "raman_active": false, "kinetic_energy": "F 70%, Ni 22%", "motion": "stretches Zn–F and Ni–F"}, {"frequency_cm-1": 348, "symmetry": "A2u (∥ c)", "relative_intensity": 17, "raman_active": false, "kinetic_energy": "F 83%, Zn 16%", "motion": "stretches Zn–F"}, {"frequency_cm-1": 354, "symmetry": "Eg", "relative_intensity": null, "raman_active": true, "kinetic_energy": "F 74%, Ni 19%", "motion": "stretches Zn–F and Ni–F"}, {"frequency_cm-1": 356, "symmetry": "A2g", "relative_intensity": null, "raman_active": false, "kinetic_energy": "F 86%", "motion": "stretches Zn–F"}, {"frequency_cm-1": 386, "symmetry": "A2u (∥ c)", "relative_intensity": 32, "raman_active": false, "kinetic_energy": "F 67%, Ni 31%", "motion": "stretches Ni–F"}, {"frequency_cm-1": 413, "symmetry": "Eu (⊥ c)", "relative_intensity": 3, "raman_active": false, "kinetic_energy": "F 85%", "motion": "stretches Ni–F"}, {"frequency_cm-1": 415, "symmetry": "A1g", "relative_intensity": null, "raman_active": true, "kinetic_energy": "F 100%", "motion": "stretches Zn–F and Ni–F"}, {"frequency_cm-1": 418, "symmetry": "Eg", "relative_intensity": null, "raman_active": true, "kinetic_energy": "F 86%", "motion": "stretches Ni–F"}, {"frequency_cm-1": 419, "symmetry": "A1u", "relative_intensity": null, "raman_active": false, "kinetic_energy": "F 100%", "motion": "stretches Zn–F and Ni–F"}, {"frequency_cm-1": 457, "symmetry": "A1g", "relative_intensity": null, "raman_active": true, "kinetic_energy": "F 100%"}, {"frequency_cm-1": 465, "symmetry": "A1u", "relative_intensity": null, "raman_active": false, "kinetic_energy": "F 94%"}, {"frequency_cm-1": 477, "symmetry": "A2g", "relative_intensity": null, "raman_active": false, "kinetic_energy": "F 69%, Ni 21%", "motion": "stretches Ni–F"}]}, "structure": {"cell": {"a": 5.279, "c": 10.448}, "sites": [["Sr", "2b", 0, 0, 0], ["Zn", "2c", "1/3", "2/3", 0.25], ["Ni", "2d", "2/3", "1/3", 0.25], ["F", "12i", 0.0031, 0.3658, 0.6434]], "relaxed_in": "r²SCAN+U (U = 2.4 eV on Ni)", "starting_structure": "a calculated one from the Alexandria database"}, "ground_state": {"method": "r²SCAN+U", "program": "dft", "energy_above_hull_meV_per_atom": 13, "magnetic_order": "ferromagnetic", "kind_of_order_is_decided_in_this_method": false}, "notes_on_the_results": {"notes": ["The Born charges, as means over directions and each element's atoms, are 2.50 for Sr, 2.17 for Zn, 1.99 for Ni and −1.11 for F. A line's dipole needn't follow from the mean Born charges, since their principal values run from −1.41 to −0.69 for F.", "The remaining notes are on the crystal's structure and ground state.", "The magnetic order is undecided, since the lowest states are too close to rank with confidence.", "The gap depends on the order: in r²SCAN+U and on the same k-points, another state, with opposed spins and no net moment, has a gap that is 0.05 eV wider."]}, "run_times": {"this_property": ["r²SCAN+U finite-difference Γ-point phonons with their ground state (18 atoms, 48 k-points, spin-polarised): 95 s on 16 vCPUs (AMD EPYC).", "r²SCAN+U single point with Berry-phase polarisation (18 atoms, 75 k-points, spin-polarised): 16 s on 4 vCPUs (AMD EPYC).", "r²SCAN+U single point with Berry-phase polarisation, 9 runs (18 atoms, 75 k-points, spin-polarised): 22 to 28 s each on 16 vCPUs, summing to 3.7 min.", "HSE06 single point (18 atoms, 12 k-points, spin-polarised): 22 s on 16 vCPUs (AMD EPYC).", "HSE06 DFPT permittivity and Born charges with their ground state (18 atoms, 12 k-points, further k-points of its own for the field's response, spin-polarised): 3.1 min on 16 vCPUs (AMD EPYC).", "Together these used 2.4 vCPU-hours."]}}